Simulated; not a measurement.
{"formula": "IrAsS", "space_group": "Pca2_1", "property": "band gap under pressure", "method": {"name": "r²SCAN, from cells of slightly less and more volume with the shape and atoms relaxed, at 0 K", "program": "dft", "known_error": "In our tests of r²SCAN on nine mostly stiff crystals without moments, the gap's dE/d ln V was on average 1.0 eV from the measured one and its dE/dP 7 meV per GPa, though a soft crystal's error per GPa can be many times that."}, "notes": ["The slopes leave out spin–orbit coupling, which can change them.", "The remaining notes are on the crystal's structure and ground state.", "The gap in r²SCAN is typically 20 to 30% too narrow, by our tests."], "caution": "Some of these results are doubtful; see the notes after them.", "structure": {"cell": {"a": 5.811, "b": 5.815, "c": 5.807}, "sites": [["Ir", "4a", 0.0015, 0.2459, 0], ["As", "4a", 0.1167, 0.6336, 0.1162], ["S", "4a", 0.1129, 0.1355, 0.3871]], "relaxed_in": "r²SCAN", "starting_structure": "a calculated one from the Open Quantum Materials Database"}, "values": {"gap_slope_with_pressure_meV_per_GPa": -7.2, "gap_slope_with_log_volume_eV": 1.32, "least_direct_gap_slope_with_log_volume_eV": null, "hydrostatic_bulk_modulus_GPa": 182}, "ground_state": {"method": "r²SCAN", "program": "dft", "energy_above_hull_meV_per_atom": 0, "band_gap_eV": 1.67, "band_gap_with_spin_orbit_eV": 1.63, "magnetic_order": "none"}, "notes_on_the_results": {"notes": ["With 2% less and more volume (steps of 0.02 in ln V), and the shape and atoms relaxed, the pressure changes by +3.83 and −3.46 GPa, which is a bulk modulus of 182 GPa. Each 1% of volume changes a by 0.33%, b by 0.33% and c by 0.33%.", "The r²SCAN gap changes by −30 meV when squeezed and by +23 meV when stretched, so dE/d ln V is 1.32 eV and dE/dP is −7.2 meV per GPa.", "The least direct gap changes by +16 meV when squeezed and by −52 meV when stretched. Those make no single slope. The squeezed side alone gives a dE/d ln V of −0.81 eV and the stretched side −2.59, and neither counts as a result."]}, "run_times": {"this_property": ["r²SCAN relaxation in a fixed cell, 6 runs (12 atoms, 200 k-points): from 9 s (1 step) to 22 s (4 steps) on 16 vCPUs (AMD EPYC), summing to 92 s.", "r²SCAN single point with band energies, 3 runs (12 atoms, 54 k-points, bands at 45 k-points): 24 to 25 s each on 4 vCPUs (AMD EPYC), summing to 73 s.", "Together these used 29 vCPU-minutes."]}}